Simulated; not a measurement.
{"formula": "MgO", "space_group": "Fm-3m", "property": "sound speeds, the Debye temperature, and rough estimates of the thermal conductivity", "method": {"name": "Christoffel's equation for sound, starting from the crystal as relaxed in BLYP", "program": "dft", "run_in": "BLYP", "by_quantity": ["Debye temperature, longitudinal speed of sound, transverse speed of sound: BLYP, from the elastic constants"], "in_general": "The elastic constants, from strained cells in the ground state's own method, give the speeds and the Debye temperature. Cahill's model gives the conductivity of a glass, and Slack's formula a rough one for the crystal, with no scattering calculated and the anharmonicity guessed from Poisson's ratio. In our test on 51 measured crystals, with r²SCAN's elastic constants, Slack's was typically off by a factor of 2.6, either way. The ground state's own program gives the stresses. Our own scripts fit the elastic constants to them, and apply the published formulas."}, "structure": {"cell": {"a": 4.274}, "sites": [["Mg", "4a", 0, 0, 0], ["O", "4b", 0.5, 0.5, 0.5]], "relaxed_in": "BLYP", "starting_structure": "a measured one from the Crystallography Open Database"}, "values": {"longitudinal_sound_speed_of_a_polycrystal_in_km/s": 9.3, "shear_sound_speed_of_a_polycrystal_in_km/s": 5.74, "Debye_mean_of_the_sound_speeds_in_km/s": 6.28, "highest_sound_speed_in_any_direction_in_km/s": 9.92, "lowest_sound_speed_in_any_direction_in_km/s": 4.79, "acoustic_impedance_of_a_polycrystal_in_MRayl": 31.9, "Debye_temperature_from_the_elastic_constants_in_K": 875, "least_lattice_thermal_conductivity_at_300_K_by_Cahill's_model_in_W/(m_K)": 1.67, "lattice_thermal_conductivity_at_300_K_by_Slack's_formula_in_W/(m_K)": 126.9}, "notes_on_the_results": {"notes": ["Sound, from the elastic constants by the DFT code's BLYP: in a polycrystal 9.30 km/s lengthwise and 5.74 in shear, from a bulk modulus of 146 GPa, a shear modulus of 113 GPa and a density of 3.43 g/cm³. Its acoustic impedance is 31.9 MRayl.", "The three waves' speeds in km/s are 8.55, 6.48 and 6.48 along a. Over all directions they range from 4.79 to 9.92.", "Debye temperature: 875 K, from a mean speed of 6.28 km/s, which is over the single crystal's directions and weights the slowest waves most.", "Cahill's model gives 1.67 W/(m K) at 300 K for the conductivity that its lattice would have as a glass, which is roughly the least that it could have.", "Slack's formula gives 130 W/(m K) at 300 K, for 2 atoms in the primitive cell and a Grüneisen parameter of 1.26, which is only guessed from Poisson's ratio, 0.19. No scattering of phonons was calculated."]}, "run_times": {"this_calculation": ["BLYP relaxation in a fixed cell for the elastic constants, 2 runs (2 atoms, 10×10×10 k-mesh, 1 step): 1 to 4 s each on 4 vCPUs (Intel Xeon)."]}}